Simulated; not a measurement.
{"formula": "Zn4(P2S6)3", "space_group": "C2/m", "property": "effective masses", "method": {"name": "r²SCAN+rVV10 without spin–orbit coupling or phonons, as the bare bands' conductivity masses, averaged over each edge's carriers at 300 K", "program": "The DFT code and BoltzTraP2 26.3.1", "known_error": "In our tests against HSE06 with spin–orbit coupling, r²SCAN's mean masses were 8% off for the electrons of 12 semiconductors and 13% off for the holes of nine, which were mostly too light."}, "notes": ["The layers lie in the ab plane.", "A carrier's mass is the harmonic mean over directions.", "The distance to the next band is the least at one k-point, among the states within 0.1 eV of the edge.", "Coordinates of k are in the reciprocal axes of the conventional cell.", "The remaining notes are on the crystal's structure and ground state.", "The gap in r²SCAN+rVV10 is typically 20 to 30% too narrow, by our tests."], "values": {"electron_mass_mₑ": 2.4, "electron_masses_by_direction_mₑ": {"at 2° from a": 1.3, "along b": 2.2, "at 2° from the normal to the ab plane": 25}, "electron_mass_within_layers_mₑ": 1.7, "electron_density_of_states_mass_mₑ": 3.4, "effective_density_of_conduction_states_at_300_K_per_cm3": 1.6e+20, "conduction_bottom_at": "Γ", "distance_to_the_next_conduction_band_eV": 0.23, "hole_mass_mₑ": 1.6, "hole_masses_by_direction_mₑ": {"along b": 0.69, "at 27° from the normal to the ab plane": 3.0, "at 27° from a": 7.7}, "hole_mass_within_layers_mₑ": 1.2, "hole_density_of_states_mass_mₑ": 2.9, "effective_density_of_valence_states_at_300_K_per_cm3": 1.2e+20, "valence_top_at": "zone-boundary point k = (1, 0, 0)", "distance_to_the_next_valence_band_eV": 0.09}, "structure": {"cell": {"a": 18.169, "b": 10.608, "c": 6.531, "beta": 95.74}, "sites": [["Zn", "8j", 0.1255, 0.1738, 0.1751], ["P", "4i", 0.0241, 0, 0.8495], ["P", "4i", 0.2805, 0, 0.1228], ["P", "4i", 0.3751, 0, 0.7923], ["S", "4i", 0.0733, 0, 0.3441], ["S", "4i", 0.2583, 0, 0.7954], ["S", "4i", 0.3966, 0, 0.119], ["S", "8j", 0.0804, 0.1621, 0.829], ["S", "8j", 0.0842, 0.3498, 0.3419], ["S", "8j", 0.2474, 0.3383, 0.7469]], "relaxed_in": "r²SCAN+rVV10", "starting_structure": "a measured one from the Crystallography Open Database"}, "ground_state": {"method": "r²SCAN+rVV10", "program": "dft", "energy_above_hull_meV_per_atom": 0, "magnetic_order": "none"}, "run_times": {"this_property": ["r²SCAN+rVV10 single point with band energies, 6 runs (28 atoms, 24 k-points): from 5 s (bands at 1 k-point) to 34 s (bands at 216 k-points) on 16 vCPUs (AMD EPYC), summing to 2.4 min.", "BoltzTraP2, band interpolation and Boltzmann transport (28 atoms, 6 bands, 470 irreducible k-points): 4 s on 4 vCPUs (AMD EPYC).", "Together these used 38 vCPU-minutes."]}}